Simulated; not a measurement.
{"material": "an amorphous solid of 7.7% H, 50.2% N, 42.1% Si by atoms, at 2.9 g/cm³", "nominal_atomic_percent": {"H": 7.7, "N": 50.2, "Si": 42.1}, "how_its_cells_were_made": "Learned potentials (NEPs) cooled 6 melts of about 106 atoms (starting temperature 4000 K) at 8.8 to 560 K/ps, at the stated density. Of several coolings of each, the amorphous one of lowest energy was annealed by the learned potential PET-MAD. The amorphous ones were 6 from NEP89. VASP, in r²SCAN+rVV10 without spin, then relaxed each glass's atoms at 0 K. Springs hindered gas molecules from forming while it was hot. The density is an input. So fast a quench leaves far more dangling bonds than a real film has, and the composition may really crystallise or unmix.", "cell": "Number 5 of 6. One cell's values scatter about the glass's.", "atoms_in_the_cell": {"H": 9, "N": 53, "Si": 44}, "structure": {"method": "A learned potential's quench, last relaxed in r²SCAN+rVV10 by our DFT code.", "cubic_cell_side_angstrom": 10.44, "positions_angstrom": {"H": [[10.38, 1.54, 8.6], [2.79, 5.61, 7.04], [10.41, 4.38, 10.14], [0.31, 2.19, 10.42], [10.4, 3.5, 8.45], [6.87, 9.57, 2.88], [2.01, 2.33, 1.71], [10.21, 3.43, 1.76], [8.35, 3.62, 0.22]], "N": [[0.37, 0.9, 3.98], [5.61, 2.81, 3.4], [1.73, 6.29, 9.22], [4.79, 3.11, 0.67], [4.17, 7.4, 8.43], [2.47, 0.77, 10.2], [9.18, 10.23, 1.86], [2.78, 8.68, 0.18], [8.74, 8.5, 7.65], [2.52, 10.05, 2.42], [7.16, 1.71, 1.31], [7.85, 3.83, 8.11], [4.98, 0.19, 0.77], [0.29, 9.45, 9.82], [2.12, 5.96, 4.79], [7.93, 1.27, 4.05], [10.04, 6.35, 3.84], [0.92, 3.85, 4.24], [5.92, 7.45, 6.32], [8.42, 0.29, 9.5], [3.87, 1.7, 7.39], [7.61, 0.34, 6.81], [9.33, 2.34, 6.03], [9.15, 5.84, 1.19], [0.11, 5.23, 6.7], [2.38, 3.7, 9.94], [3.0, 0.77, 5.18], [3.05, 7.33, 2.7], [6.81, 5.97, 9.89], [6.14, 9.26, 8.92], [8.9, 9.11, 4.67], [8.72, 8.17, 10.44], [5.05, 4.09, 8.51], [5.82, 5.29, 2.08], [10.37, 10.29, 6.64], [3.98, 5.86, 0.32], [0.7, 7.58, 7.0], [6.19, 2.53, 6.18], [5.78, 7.94, 1.28], [1.38, 5.6, 1.43], [0.47, 8.07, 1.91], [6.25, 5.02, 4.9], [3.69, 3.58, 5.32], [3.42, 4.45, 2.78], [9.29, 6.04, 8.7], [8.42, 6.58, 5.93], [1.29, 2.36, 6.39], [7.45, 7.01, 3.36], [8.0, 3.95, 2.91], [4.76, 9.48, 6.43], [6.08, 1.59, 9.02], [1.77, 8.88, 4.87], [2.3, 9.8, 7.71]], "Si": [[4.9, 3.82, 2.23], [4.05, 4.12, 9.9], [5.72, 1.72, 0.29], [2.12, 8.47, 1.86], [5.71, 6.32, 0.73], [1.18, 9.12, 6.53], [0.02, 1.51, 7.15], [7.03, 0.27, 8.47], [5.29, 8.35, 7.69], [3.56, 0.12, 6.74], [0.29, 2.41, 4.95], [8.74, 7.36, 4.44], [9.17, 9.22, 9.11], [9.23, 0.12, 3.6], [4.96, 8.26, 5.16], [2.61, 4.39, 4.27], [7.71, 1.74, 5.8], [7.22, 2.37, 2.92], [3.19, 7.13, 9.65], [5.42, 3.51, 5.0], [9.38, 4.42, 7.94], [5.34, 2.51, 7.77], [1.51, 6.13, 7.48], [1.26, 5.0, 10.25], [1.76, 2.25, 0.25], [1.93, 0.01, 4.07], [3.36, 10.35, 0.93], [6.11, 9.34, 0.28], [9.95, 8.99, 0.91], [8.81, 9.62, 6.36], [8.94, 4.13, 1.47], [6.79, 6.02, 6.29], [6.64, 4.96, 8.38], [2.98, 5.82, 1.9], [7.91, 0.26, 0.76], [2.93, 2.27, 6.07], [2.82, 7.5, 4.47], [8.48, 6.49, 10.15], [9.49, 6.97, 7.25], [0.47, 5.38, 4.97], [6.24, 8.24, 3.0], [6.98, 5.33, 3.35], [0.02, 6.41, 2.14], [1.86, 9.84, 9.37]]}}, "density": {"method": "It's an input.", "g_per_cm3": 2.9}, "pressure": {"method": "The static pressure at that density, in r²SCAN+rVV10 by our DFT code.", "known_error": "It was within 1.5 GPa of VASP's in 19 films. It depends on the quench, and isn't a prediction of a deposited film's stress.", "gpa": 0.7}, "thermal_conductivity": {"method": "Calculated by the harmonic theory of Allen and Feldman, in r²SCAN+rVV10 without spin, by our plane-wave PAW DFT code. That relaxed the cell's atoms again at its volume, to 0.003 eV/Å, and found its force constants by perturbation theory, at 500 eV and the k-point (¼, ¼, ¼). They were interpolated to 4×4×4 wavevectors, with the long-ranged forces of the Born charges. A mode's diffusivity sums its couplings to the others by the heat flux, and we gave that sum's delta function a Gaussian's standard deviation of 1.9 meV, which is four spacings of the lower half of the modes. The modes have Bose–Einstein statistics, and the structure is frozen at every temperature. Anharmonicity, the long free paths of sound waves, any electrons' heat and a film's interfaces are left out.", "known_error": "It failed its check, and can read far too low. For 17 films of silicon nitride, silicon and carbon at room temperature, it gave a median 0.7 of the measured value, and 0.4 to 1.0 for eight in ten. It told them apart no better than one constant does. Hydrogenated silicon came out at a third of the measured value, and a bulk diamond-like carbon at under a tenth. Three carbon films read 0.8 to 1.5 at room temperature, and 0.4 to 0.9 at 100 K.", "cautions": ["Some of these results are doubtful; see the notes after them."], "at_300_k_w_per_m_k": 1.3, "along_x_y_and_z_at_300_k_w_per_m_k": [1.2, 1.22, 1.47], "by_temperature_w_per_m_k": {"100 K": 0.476, "150 K": 0.767, "200 K": 0.994, "250 K": 1.17, "300 K": 1.3, "400 K": 1.47, "500 K": 1.58, "600 K": 1.65}, "notes_on_the_results": {"cautions": ["In this cell, halving or doubling the Gaussian changes the value at 100 K by 22%."]}}, "dielectric_response": {"method": "Perturbation theory in r²SCAN+rVV10 by our DFT code, on a shifted 2×2×2 mesh, with the ions' part from the harmonic modes at Γ. One soft mode can dominate that part in a cell.", "known_error": "These weren't checked against measurements, and defect levels in a quenched cell's gap can inflate them. In 16 cells the electronic constant was a median 7% above that of a method in VASP, and the static one 11%.", "electronic_dielectric_constant": 4.23, "static_dielectric_constant": 8.06, "mean_born_charges_e": {"H": -0.43, "N": -2.5, "Si": 3.1}}, "run_times": ["r²SCAN+rVV10 relaxation, perturbation theory with a field and Allen–Feldman sums in our DFT code (106 atoms): 613 s on 16 vCPUs (AMD EPYC)."]}